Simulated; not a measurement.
{"formula": "ScV2Pd9", "space_group": "P4/mmm", "property": "magnetic moments under pressure", "method": {"name": "r²SCAN, from cells of slightly less and more volume with the shape and atoms relaxed, at 0 K", "program": "dft", "known_error": "In our tests of r²SCAN on three strongly magnetic metals, the net moment's fall with pressure was within 12% of the measured one in two of them, but three times too small in YFe₂, and in 29 crystals whose d ln m/d ln V was 1 or more, another meta-GGA found no magnetic order in half, and typically differed by a factor of two in the rest."}, "notes": ["The remaining notes are on the crystal's structure and ground state.", "r²SCAN can give a metal moments that are too large, or that the real one lacks, and can choose the wrong order."], "caution": "Some of these results are doubtful; see the notes after them.", "values": {"log_moment_slope_with_log_volume": null, "hydrostatic_bulk_modulus_GPa": null}, "structure": {"cell": {"a": 3.897, "c": 11.811}, "sites": [["Sc", "1a", 0, 0, 0], ["V", "2g", 0, 0, 0.3332], ["Pd", "1c", 0.5, 0.5, 0], ["Pd", "2e", 0, 0.5, 0.5], ["Pd", "2h", 0.5, 0.5, 0.3364], ["Pd", "4i", 0, 0.5, 0.1736]], "relaxed_in": "r²SCAN", "starting_structure": "a calculated one from the Alexandria database"}, "ground_state": {"method": "r²SCAN", "program": "dft", "energy_above_hull_meV_per_atom": 2, "magnetic_order": "antiferromagnetic"}, "notes_on_the_results": {"notes": ["Under pressure the cell's shape doesn't follow smoothly, so the numbers that follow may be far off, and don't count as results. With 2% less and more volume (steps of 0.02 in ln V), and the shape and atoms relaxed, in the same magnetic order, the pressure changes by +3.84 and −3.40 GPa, which is a bulk modulus of 181 GPa. Each 1% of volume changes a by 0.21% and c by 0.58%. The integral of the spin density's size, which is 0.36 μB per atom, changes by −4.48% when squeezed and by +6.31% when stretched, so d ln m/d ln V is 2.70.", "Its elastic constants didn't settle whether the structure is mechanically stable, and these results are for it with its symmetry kept."]}, "run_times": {"this_property": ["r²SCAN relaxation in a fixed cell, 7 runs (24 atoms, 243 k-points, spin-polarised): from 89 s (3 steps) to 2.5 min (5 steps) on 16 vCPUs (Intel Xeon), summing to 13 min."]}}